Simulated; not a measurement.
{"formula": "Ti3FeRh4", "space_group": "C2/m", "property": "Bader charges", "method": {"name": "r²SCAN, with Bader's analysis of the density", "program": "our DFT code", "known_error": "In our tests on over 100 crystals, our DFT code's and VASP's mean charges of an element differed by 0.01 e in the median, and by about 0.3 e at most, in perchlorates, where our DFT code's match a calculation with all the electrons."}, "notes": ["A Bader charge is not an oxidation state: in a salt it's usually smaller, and in an alloy it also counts how the atoms share the space.", "Our own script averages the atoms' charges, and gives any maximum of the density on a bond between two like atoms of a non-metal or metalloid to those atoms.", "Electrons between the atoms, as in an electride, count as an atom's unless the density has a maximum there.", "The remaining notes are on the crystal's structure and ground state.", "r²SCAN puts the magnetic metals Cr, Fe and Co too low in energy beside many of their compounds, so one that has been made can seem unstable, most of all where that element is among its competing phases.", "r²SCAN can give a metal moments that are too large, or that the real one lacks, and can choose the wrong order."], "caution": "The crystal's structure or ground state is in some doubt; see the notes after the results.", "values": {"mean_charges_e": {"Ti": 1.5, "Fe": 0.3, "Rh": -1.2}, "mean_basin_volumes_Å3": {"Ti": 9.2, "Fe": 11.8, "Rh": 18.7}}, "structure": {"cell": {"a": 7.944, "b": 4.131, "c": 7.835, "beta": 117.18}, "sites": [["Ti", "2a", 0, 0, 0], ["Ti", "4i", 0.2175, 0, 0.7251], ["Fe", "2d", 0, 0.5, 0.5], ["Rh", "4i", 0.1359, 0, 0.3642], ["Rh", "4i", 0.3838, 0, 0.116]], "relaxed_in": "r²SCAN", "starting_structure": "a calculated one from the Alexandria database"}, "ground_state": {"method": "r²SCAN", "program": "our DFT code", "energy_above_hull_meV_per_atom": 26, "magnetic_order": "ferromagnetic", "kind_of_order_is_decided_in_this_method": false}, "notes_on_the_results": {"notes": ["The remaining notes are on the crystal's structure and ground state.", "The crystal's relaxation began in space group R-3m with 8 atoms in the primitive cell, and didn't keep that symmetry.", "The magnetic order is undecided, since an order that lay near or below parallel spins in rougher runs has no final run on this structure."]}, "run_times": {"this_property": ["Our DFT code, r²SCAN single point with Bader charges (16 atoms, 384 k-points, spin-polarised): 1.9 min on 16 vCPUs (Intel Xeon)."]}}